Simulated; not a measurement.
{"formula": "FeAs2O6", "space_group": "C2/m", "property": "magnetic ground state among collinear orders", "method": {"name": "r²SCAN+U (U = 2.5 eV on Fe)", "program": "dft", "known_error": "On oxides and halides with a U in our tests, it told rightly whether a magnet has a net moment or is an antiferromagnet in 158 of 184, missed measured ordered moments by 0.3 μB on average, and gave an order to 10 of 11 that really have none. Its competing phases and elements may have used one too. Put on one zero, their energies agreed within 0.13 meV per atom in nine of ten, but about one magnetic run in fifty ended in another state."}, "notes": ["The moments are spins alone, and a site's is that within a sphere whose radius is about 0.4 of its atom's shortest bond.", "In our tests on oxides, the gap in r²SCAN with a U missed measured ones by 0.5 eV on average, and was about as often too wide as too narrow.", "With a U, an order of the d orbitals can distort a crystal far more than it really does."], "caution": "Some of these results are doubtful; see the notes after them.", "structure": {"cell": {"a": 4.809, "b": 8.278, "c": 4.603, "beta": 90.14}, "sites": [["Fe", "2a", 0, 0, 0], ["As", "4h", 0, 0.3331, 0.5], ["O", "4i", 0.3658, 0, 0.2795], ["O", "8j", 0.1831, 0.1822, 0.7195]], "relaxed_in": "r²SCAN+U (U = 2.5 eV on Fe)", "starting_structure": "a calculated one, made by putting other elements into a structure from the Materials Project or the Crystallography Open Database and relaxing it with the learned potential PET-OMat"}, "values": {"magnetic_order": "antiferromagnetic", "kind_of_order_is_decided_in_this_method": true, "net_moment_μB_per_formula_unit": 0.0, "site_moments_μB": {"Fe": [3.55, -3.55]}, "list_of_orders": [{"order": "the ground state's order (spins opposed in all of the Fe–Fe pairs at 4.60 Å and none at 4.79 Å)", "energy_meV_per_magnetic_atom": -4.4}, {"order": "spins opposed in half of the Fe–Fe pairs at 4.60 Å and half at 4.79 Å", "energy_meV_per_magnetic_atom": -3.9}, {"order": "spins opposed in none of the Fe–Fe pairs at 4.60 Å and half at 4.79 Å", "energy_meV_per_magnetic_atom": -3.4}, {"order": "spins opposed in none of the Fe–Fe pairs at 4.60 Å and all at 4.79 Å", "energy_meV_per_magnetic_atom": -2.9}, {"order": "parallel spins", "energy_meV_per_magnetic_atom": 0}]}, "ground_state": {"method": "r²SCAN+U", "program": "dft", "energy_above_hull_meV_per_atom": 0}, "notes_on_the_results": {"notes": ["By their coarse meshes of k-points, the list's energies can be several meV off.", "The crystal's structure is within 0.1 Å of space group P-31m.", "The crystal's relaxation began in space group P-31m with 9 atoms in the primitive cell, and didn't keep that symmetry.", "Learned potentials relaxed some other structures of this formula and put them higher, and DFT didn't calculate them, so one may still be lower.", "Spins are opposed in all of the Fe–Fe pairs at 4.60 Å and in none at 4.79 Å. The spins form alternating (001) layers, 4.6 Å apart.", "This is the lowest state found from eight collinear starts. The list's distances and energies, per Fe, are from rougher runs with fewer k-points, on the structure relaxed from parallel spins. With the two compared states relaxed and with the full k-points, this state lies 4.4 meV per Fe below parallel spins. The list leaves out further states, from −1.9 up.", "The electrons with a U may settle in several states, and this is the lowest that a search found in this cell. The orbitals with a U have less symmetry than the starting structure, and the atoms were free to follow. A run that starts from free atoms' orbitals, with high parallel spins, ends instead in a metal. Before DFT's relaxation, which may have begun from a structure that a learned potential had relaxed, that lies 88 meV per atom above the lowest state that a search of the orbitals finds."]}}